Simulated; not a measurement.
{"formula": "C6H10N8O8Zn3", "space_group": "P2_1/c", "property": "relaxed structure and formation energy", "method": {"name": "r²SCAN+rVV10", "program": "dft", "known_error": "On molecular and organic crystals with hydrogen in our tests, none with a Hubbard U, it put 14 formation energies 0.1 eV per atom below their measured enthalpies, and made volumes 5% too small, on average. Its competing phases and elements may have used any of our builds. Put on one zero, their energies agreed within 0.13 meV per atom in nine of ten, but about one magnetic run in fifty ended in another state."}, "notes": ["The hull is built from a list of measured and predicted phases of these elements, in the same method. Most of those were relaxed by a learned potential and then loosely by DFT, which in a few left the potential's cell as it was.", "The formation energy leaves out zero-point energy, which matters with so much hydrogen.", "An organic compound can lie far above the hull and still keep, since its bonds change only over high barriers.", "The groups are judged by their atoms' distances, and leave out bonds to metals.", "A label such as Zn1 counts that element's sites, in the structure's order.", "The formation energy is relative to hcp Zn, graphite, O₂ molecules, N₂ molecules and H₂ molecules.", "Our list of phases has no other structure of this formula, so none was compared.", "The gap in r²SCAN+rVV10 is typically 20 to 30% too narrow, by our tests."], "structure": {"cell": {"a": 7.563, "b": 14.565, "c": 6.453, "beta": 98.85}, "sites": [["Zn", "2a", 0, 0, 0], ["Zn", "4e", 0.4562, 0.2105, 0.2006], ["C", "4e", 0.2744, 0.6385, 0.7003], ["C", "4e", 0.3936, 0.0262, 0.174], ["C", "4e", 0.4199, 0.5708, 0.7562], ["O", "4e", 0.0354, 0.5493, 0.1937], ["O", "4e", 0.2545, 0.0535, 0.0614], ["O", "4e", 0.3445, 0.2383, 0.4416], ["O", "4e", 0.4733, 0.5788, 0.2687], ["N", "4e", 0.022, 0.7057, 0.6191], ["N", "4e", 0.1014, 0.623, 0.6342], ["N", "4e", 0.1412, 0.7315, 0.1738], ["N", "4e", 0.3016, 0.7286, 0.7258], ["H", "4e", 0.0804, 0.613, 0.1886], ["H", "4e", 0.1162, 0.5117, 0.1283], ["H", "4e", 0.2206, 0.2593, 0.4124], ["H", "4e", 0.4467, 0.5661, 0.9279], ["H", "4e", 0.4558, 0.0971, 0.7888]], "relaxed_in": "r²SCAN+rVV10", "before_relaxation": {"source": "a measured one from the Crystallography Open Database", "space_group": "P2_1/c", "cell": {"a": 7.592, "b": 14.645, "c": 6.498, "beta": 96.65}, "sites": [["Zn", "2a", 0, 0, 0], ["Zn", "4e", 0.4562, 0.2114, 0.2159], ["C", "4e", 0.2704, 0.6387, 0.6911], ["C", "4e", 0.3849, 0.0272, 0.1843], ["C", "4e", 0.4113, 0.5699, 0.7559], ["O", "4e", 0.0813, 0.5377, 0.1935], ["O", "4e", 0.247, 0.0565, 0.0889], ["O", "4e", 0.3479, 0.2385, 0.4596], ["O", "4e", 0.4808, 0.579, 0.2723], ["N", "4e", 0.0255, 0.7075, 0.5967], ["N", "4e", 0.1029, 0.6235, 0.6209], ["N", "4e", 0.1445, 0.7307, 0.152], ["N", "4e", 0.3013, 0.7276, 0.7145], ["H", "4e", 0.1045, 0.5938, 0.1783], ["H", "4e", 0.1792, 0.5073, 0.1654], ["H", "4e", 0.2462, 0.2485, 0.396], ["H", "4e", 0.4291, 0.5694, 0.9062], ["H", "4e", 0.4793, 0.0916, 0.7908]]}}, "values": {"formation_energy_eV_per_atom": -0.617, "energy_above_hull_meV_per_atom": 172, "cohesive_energy_eV_per_atom": 4.5, "band_gap_eV": 4.69, "gap_is_direct": false, "least_direct_gap_eV": 4.7, "density_g_per_cm3": 2.45, "volume_Å3_per_atom": 10.03, "magnetic_order": "none", "covalent_groups_of_non_metals_per_formula_unit": {"C3H2N4O2": 2, "H2O": 2, "OH": 2}, "dimensions_of_bonding": 3, "is_polar": false, "nearest_neighbours_Å": {"O–H": 0.97, "C–H": 1.1, "C–O": 1.25, "N–N": 1.29, "C–N": 1.33, "Zn–O": 1.91}, "neighbours": {"Zn1": "4 O (2 at 2.06 and 2 at 2.16 Å) and 2 N at 2.08 Å [ZnO₄N₂ octahedron, angles 87 to 93°]", "Zn2": "3 O (1 at 1.91, 1 at 1.92 and 1 at 1.99 Å) and 1 N at 2.03 Å [ZnO₃N tetrahedron, angles 100 to 123°]", "C1": "2 N at 1.33 Å (109° apart) and 1 C at 1.48 Å", "C2": "2 O at 1.25 and 1.27 Å (122° apart) and 1 C at 1.51 Å", "C3": "2 H at 1.10 Å (105° apart) and 2 C at 1.48 and 1.51 Å (C–C–C 119°)", "O1": "2 H at 0.97 and 0.99 Å (106° apart) and 1 Zn at 2.16 Å", "O2 and O4": "1 C at 1.25 to 1.27 Å and 1 Zn at 1.99 to 2.06 Å (C–O–Zn 111 to 132°)", "O3": "1 H at 0.98 Å and 2 Zn at 1.91 and 1.92 Å (Zn–O–Zn 127°)", "N1 and N3": "2 N at 1.29 to 1.34 Å (109° apart)", "N2 and N4": "1 C at 1.33 Å, 1 N at 1.34 Å (C–N–N 106°) and 1 Zn at 2.03 to 2.08 Å", "H1 and H3": "1 O at 0.98 to 0.99 Å, facing 1 N at 1.79 to 1.88 Å (O–H···N 174 to 175°)", "H2": "1 O at 0.97 Å", "H4 and H5": "1 C at 1.10 Å"}, "shortest_distances_of_other_pairs_Å": {"Zn–Zn": 3.43}, "lowest_mixture_of_other_formulas": [{"formula": "C3H6N6", "space_group": "P2_1/c", "share_of_atoms": 0.5, "formation_energy_eV_per_atom": -0.23}, {"formula": "ZnCO3", "space_group": "R-3c", "share_of_atoms": 0.286, "formation_energy_eV_per_atom": -1.623, "structure_is_from": "the Materials Project"}, {"formula": "NH4CH2O2N", "space_group": "Ibam", "share_of_atoms": 0.157, "formation_energy_eV_per_atom": -0.731, "structure_is_from": "the Materials Project"}, {"formula": "ZnO", "space_group": "P6_3mc", "share_of_atoms": 0.057, "formation_energy_eV_per_atom": -1.665, "structure_is_from": "the Materials Project"}], "energy_above_that_mixture_meV_per_atom": 172}, "measured": ["Measured at 120 K: a = 7.592 Å, b = 14.645 Å, c = 6.498 Å and β = 96.65° (Song et al., Dalton Trans., 2017; COD 7044232). The relaxed volume is 2.1% smaller. In the measured cell, the relaxed fractional coordinates put the farthest atom 0.51 Å from its measured place.", "Measured: volume 10.25 Å³/atom (120 K, diffraction)."], "notes_on_the_results": {"notes": ["DFT reaches this structure both by itself and after a learned potential has taken the relaxation's first steps. No distortion of lower symmetry was looked for, except any that an order of spins or orbitals brings, so the crystal may be unstable against one.", "Through its 4 O and 2 N, Zn1 shares no corner. Through its 3 O and 1 N, Zn2 shares corners with 2 Zn (Zn–O–Zn 127°). That count leaves out C.", "No moments survive from a start with parallel spins.", "The band gap is indirect, from Γ to the zone-boundary point k = (0.5, 0, 0). The least direct gap lies at the zone-boundary point k = (0.5, 0, 0). Here k is in the reciprocal axes of the conventional cell."]}, "run_times": {"relaxation_and_ground_state": ["The learned potential PET-MAD, first guess at the structure, which DFT may not use (70 atoms): 40 s on 4 vCPUs (AMD EPYC).", "r²SCAN+rVV10 single point, 3 runs (70 atoms): from 20 s to 23 s (both of those: 18 k-points, spin-polarised) on 16 vCPUs (AMD EPYC), summing to 64 s.", "r²SCAN+rVV10 relaxation, 2 runs (70 atoms): 26 s (12 k-points, 10 steps) and 47 s (18 k-points, 14 steps) on 16 vCPUs (AMD EPYC).", "r²SCAN+rVV10 single point with band energies, 2 runs (70 atoms, 18 k-points): 16 s (bands at 10 k-points) and 33 s (bands at 47 k-points) on 16 vCPUs (AMD EPYC).", "Together these used 52 vCPU-minutes."]}}